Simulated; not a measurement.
{"formula": "CaCrF6", "space_group": "Fm-3m", "property": "band gap", "method": {"name": "HSE06, without phonons or spin–orbit coupling", "program": "dft", "known_error": "In our tests on 44 magnetic insulators of 3d metals, HSE06 missed the measured gap, mostly an edge of absorption, by 0.7 eV on average, and was usually too wide."}, "notes": ["The least direct gap is taken within one spin.", "Excitations within a partly filled d shell can absorb light far below this gap.", "The remaining notes are on the crystal's structure and ground state.", "r²SCAN+U can choose the wrong magnetic order, or give one to a crystal that really has none."], "caution": "The crystal's structure or ground state is in some doubt; see the notes after the results.", "structure": {"cell": {"a": 8.139}, "sites": [["Ca", "4a", 0, 0, 0], ["Cr", "4b", 0.5, 0.5, 0.5], ["F", "24e", 0.276, 0, 0]], "relaxed_in": "r²SCAN+U (U = 1 eV on Cr)", "starting_structure": "a calculated one from the Alexandria database"}, "values": {"band_gap_eV": 3.16, "gap_type": "indirect", "valence_top_at": "X", "conduction_bottom_at": "Γ", "least_direct_gap_eV": 3.31, "least_direct_gap_at": "X", "sizes_of_the_largest_moments_within_atomic_spheres_μB": {"Cr": 1.63}}, "ground_state": {"method": "r²SCAN+U", "program": "dft", "energy_above_hull_meV_per_atom": 9, "band_gap_eV": 1.06, "magnetic_order": "ferromagnetic", "kind_of_order_is_decided_in_this_method": false}, "notes_on_the_results": {"notes": ["Both edges belong to the majority spin.", "The remaining notes are on the crystal's structure and ground state.", "The crystal lies 9 meV per atom above another structure of this formula, a measured one (COD 1525280) in space group R-3.", "The magnetic order is undecided, since the lowest states are too close to rank with confidence.", "The gap depends on the order: in r²SCAN+U and on the same k-points, another state, with opposed spins and no net moment, has a gap that is 0.12 eV wider."]}, "run_times": {"this_property": ["HSE06 single point (8 atoms, 4×4×4 k-mesh, spin-polarised): 13 s on 16 vCPUs (AMD EPYC)."]}}